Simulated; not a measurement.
{"formula": "PdZn", "space_group": "P4/mmm", "property": "surface energy and work function", "of": {"face": "(1 0 0)", "terminations": ["Pd, with Zn at 1.44 Å beneath it as cut", "Zn, with Pd at 1.44 Å beneath it as cut"]}, "method": {"name": "r²SCAN on a slab", "program": "dft", "known_error": "In our r²SCAN tests, work functions were 0.2 eV too low on average and up to 0.7 (37 faces of 16 crystals), and five elements' mean surface energies within 21% of measurement; compounds' are untested."}, "notes": ["The surface stress is rough: in our test on one face of a metal, it went from 0.8 to 1.9 N/m with the mesh and the thickness.", "The cut breaks 41.4 Pd–Zn (2.64 Å), 10.4 Pd–Pd (2.88 Å) and 10.4 Zn–Zn (2.88 Å) bonds per nm², for the two new faces together.", "The slab's two sides differ, so its energy and stress are their means, and any pair of numbers is in the order of the terminations.", "The slab is bare and stoichiometric. A learned potential (PET-OMat) chose its cut and starting positions, from which r²SCAN relaxed it, with its middle held. A reconstruction may have been missed, and no other thickness was tried."], "caution": "The crystal's structure or ground state is in some doubt; see the notes after the results.", "structure": {"cell": {"a": 2.885, "c": 3.346}, "sites": [["Pd", "1a", 0, 0, 0], ["Zn", "1d", 0.5, 0.5, 0.5]], "relaxed_in": "r²SCAN", "starting_structure": "a measured one from the Crystallography Open Database", "slab": {"atoms": 10, "thickness_A": 14.4, "surface_cell": {"a": 2.88, "b": 3.35, "gamma": 90.0}}}, "values": {"mean_surface_energy_J_per_m2": 1.73, "work_function_eV": [4.42, 3.38], "mean_tensile_surface_stress_averaged_over_directions_N_per_m": 1.0, "outer_atoms_move_out_from_slab_middle_A": [{"Pd": -0.1}, {"Zn": -0.12}]}, "ground_state": {"method": "r²SCAN", "program": "dft", "energy_above_hull_meV_per_atom": 0, "magnetic_order": "none"}, "notes_on_the_results": {"notes": ["Another cut of this face gives 1.71 J/m².", "Another cut of this face gives 1.65 J/m².", "The remaining notes are on the crystal's structure and ground state.", "Learned potentials relaxed some other structures of this formula and put them higher, and DFT didn't calculate them, so one may still be lower."]}, "run_times": {"this_property": ["The learned potential PET-OMat, first guess at the structure, which DFT may not use (2 atoms): 10 s on 4 vCPUs (AMD EPYC).", "The learned potential PET-OMat, screening and relaxations of candidate slabs, 3 runs (at most 112 atoms): from 19 s (1 face) to 49 s (12 faces) on 16 vCPUs, summing to 90 s.", "r²SCAN relaxation in a fixed cell, 6 runs (cell with vacuum): from 8 s (10 atoms, 169 k-points, 4 steps) to 22 s (20 atoms, 78 k-points, 4 steps) on 16 vCPUs (AMD EPYC), summing to 96 s.", "r²SCAN single point, 4 runs (cell with vacuum): from 13 s (14 atoms, 247 k-points) to 34 s (20 atoms, 190 k-points) on 16 vCPUs (AMD EPYC), summing to 1.7 min.", "r²SCAN single point, 7 runs: from 10 s (2 atoms, 7,220 k-points) to 39 s (10 atoms, 323 k-points, cell with vacuum) on 4 vCPUs (AMD EPYC), summing to 2.5 min.", "Together these used 87 vCPU-minutes.", "These runs were for 6 cuts of its faces together."]}}